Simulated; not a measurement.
{"formula": "BaSn(BO3)2", "space_group": "R-3", "property": "band gap under pressure", "method": {"name": "r²SCAN, from cells of slightly less and more volume with the shape and atoms relaxed, at 0 K", "program": "dft", "known_error": "In our tests of r²SCAN on nine mostly stiff crystals without moments, the gap's dE/d ln V was on average 1.0 eV from the measured one and its dE/dP 7 meV per GPa, though a soft crystal's error per GPa can be many times that."}, "notes": ["The slopes leave out spin–orbit coupling, which can change them.", "The remaining notes are on the crystal's structure and ground state.", "The gap in r²SCAN is typically 20 to 30% too narrow, by our tests."], "values": {"gap_slope_with_pressure_meV_per_GPa": 74.7, "gap_slope_with_log_volume_eV": -7.31, "least_direct_gap_slope_with_log_volume_eV": -6.04, "hydrostatic_bulk_modulus_GPa": 97.8}, "structure": {"cell": {"a": 5.039, "c": 17.624}, "sites": [["Ba", "3a", 0, 0, 0], ["Sn", "3b", 0, 0, 0.5], ["B", "6c", 0, 0, 0.2315], ["O", "18f", 0.0335, 0.4337, 0.9021]], "relaxed_in": "r²SCAN", "starting_structure": "a calculated one, made by putting other elements into a structure from the Materials Project or the Crystallography Open Database and relaxing it with the learned potential PET-OMat"}, "ground_state": {"method": "r²SCAN", "program": "dft", "energy_above_hull_meV_per_atom": 0, "band_gap_eV": 4.57, "band_gap_with_spin_orbit_eV": 4.58, "magnetic_order": "none"}, "notes_on_the_results": {"notes": ["With 2% less and more volume (steps of 0.02 in ln V), and the shape and atoms relaxed, the pressure changes by +2.01 and −1.91 GPa, which is a bulk modulus of 97.8 GPa. Each 1% of volume changes a by 0.11% and c by 0.78%.", "The r²SCAN gap changes by +146 meV when squeezed and by −147 meV when stretched, so dE/d ln V is −7.31 eV and dE/dP is 74.7 meV per GPa.", "The least direct gap changes by +118 meV when squeezed and by −124 meV when stretched, so its dE/d ln V is −6.04 eV and its dE/dP is 61.7 meV per GPa."]}, "run_times": {"this_property": ["r²SCAN relaxation in a fixed cell, 7 runs (10 atoms, 320 k-points): from 6 s (1 step) to 14 s (5 steps) on 16 vCPUs (AMD EPYC), summing to 71 s.", "r²SCAN single point with band energies, 3 runs (10 atoms, 81 k-points, bands at 51 k-points): 11 s each on 4 vCPUs (AMD EPYC), summing to 33 s.", "Together these used 21 vCPU-minutes."]}}